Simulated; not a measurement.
{"formula": "Mn3Ta2O8", "space_group": "I4_1/a", "property": "an insulator's band gap by Slater's half-occupation idea, a semilocal stand-in for GW", "method": {"name": "the DFT-1/2 method, starting from the crystal as relaxed in r²SCAN+U (U = 1.7 eV on Mn)", "program": "VASP 6.6.1; Quantum ESPRESSO 7.5 for the free atoms' tabulated potentials", "run_in": "PBEsol-1/2", "in_general": "Ferreira, Marques and Teles's method (2008) adds to PBEsol the change in an atom's potential on losing half an electron, cut off to give the widest gap. It is self-consistent, without spin–orbit coupling. Against Tran and Blaha's measured gaps (2017), ours average 0.3 eV too wide for 32 semiconductors (at worst 1.0), and too narrow for five wide-gap oxides (0.5), seven wide-gap halides (1.0), and copper(I) oxide and halides (0.9). Quantum ESPRESSO's atomic code gives that change in the potential, and VASP the levels. Our own scripts trim the change, add it to the PAW data, choose the shells and radii, and find the band edges.", "caveats": ["The method is poor for magnets. In our tests the gaps of Fe₂O₃, MnO and NiO lay 0.6, 1.6 and 3.3 eV under the measured ones, Cr₂O₃'s wasn't widened, and CoO's and EuO's stayed closed. Both spins have the same correction here, but Doumont, Tran and Blaha (2019) did little better on the first five with one that depends on the spin. It can also err the other way: ferromagnetic GdN got a least direct gap of 1.9 eV, for a measured optical gap of 0.9 (Trodahl et al., 2007).", "Its base functional and its rule for d shells were kept here partly because the alternatives overshot measured gaps further, and this crystal may have been among those compared."]}, "notes": ["In plain PBEsol, the valence top's projection on the atoms' orbitals is 66% Mn d and 26% O p. Half an electron was taken from each of Mn 3d and O 2p.", "The method is poor for magnets. In our tests the gaps of Fe₂O₃, MnO and NiO lay 0.6, 1.6 and 3.3 eV under the measured ones, Cr₂O₃'s wasn't widened, and CoO's and EuO's stayed closed. Both spins have the same correction here, but Doumont, Tran and Blaha (2019) did little better on the first five with one that depends on the spin. It can also err the other way: ferromagnetic GdN got a least direct gap of 1.9 eV, for a measured optical gap of 0.9 (Trodahl et al., 2007)."], "caution": "Some of these results are doubtful; see the notes after them.", "values": {"band_gap_in_PBEsol-1/2_in_eV": 2.79, "excess_of_the_least_direct_gap_over_the_band_gap_in_PBEsol-1/2_in_eV": 0}, "structure": {"origin_choice": 2, "cell": {"a": 11.274, "c": 9.83}, "sites": [["Mn", "4a", 0, 0.25, 0.125], ["Mn", "4b", 0, 0.25, 0.625], ["Mn", "16f", 0.1156, 0.0443, 0.4065], ["Ta", "16f", 0.0762, 0.0549, 0.8705], ["O", "16f", 0.0374, 0.3968, 0.0194], ["O", "16f", 0.0504, 0.3785, 0.466], ["O", "16f", 0.062, 0.4472, 0.7534], ["O", "16f", 0.1777, 0.4609, 0.2454]], "relaxed_in": "r²SCAN+U (U = 1.7 eV on Mn)", "starting_structure": "a measured one from the Crystallography Open Database"}, "notes_on_the_results": {"notes": ["Band gap in PBEsol-1/2, by VASP, on the structure and in the magnetic order that r²SCAN+U gave: 2.79 eV, direct, at a point near k = (0, 0, 0.33). Here k is in the reciprocal axes of the conventional cell.", "The radii were scanned on a coarser k-mesh, where plain PBEsol gives a gap of 1.70 eV. Each shell was scanned with the other kept shells corrected. With Mn 3d's potential cut off at 0.80, 0.94 and 1.10 Å, the gap is 2.67, 2.79 and 2.67 eV, against 1.91 without it, so 0.94 Å was taken. With O 2p's potential cut off at 1.25, 1.46 and 1.70 Å, the gap is 2.64, 2.79 and 2.65 eV, against 1.83 without it, so 1.46 Å was taken.", "With the correction, the projection is 74% Mn d and 21% O p at the valence top, and 75% Mn d and 20% Ta d at the conduction bottom. Both edges have much Mn d in them. The correction lowers all of a shell's orbitals alike, so the method is unreliable for such a gap.", "Band gap in r²SCAN+U itself, by our DFT code in the ground state: 2.91 eV, indirect, from the zone-boundary point k = (0.5, 0.5, 0.5) to Γ.", "Moments within atomic spheres in PBEsol-1/2: Mn 4.04 to 4.37 μB (r²SCAN+U has 3.96 to 4.30)."], "on_the_method": {"caveats": ["With the correction, the projection is 74% Mn d and 21% O p at the valence top, and 75% Mn d and 20% Ta d at the conduction bottom. Both edges have much Mn d in them. The correction lowers all of a shell's orbitals alike, so the method is unreliable for such a gap."]}}, "run_times": {"this_calculation": ["VASP, PBEsol-1/2 ground state and band-edge search, with the coarser runs that choose the correction (52 atoms, 3×3×3 k-mesh, spin-polarised): 4.3 h on 60 vCPUs (Intel Xeon)."]}}